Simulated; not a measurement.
{"series": "Core levels after a step on several surfaces: SiMe₂(NMe₂)₂ dissociates at its bond to NMe₂", "what_changes": "the surface", "about": "These values are gathered from the members' own records, and the series may have further members that aren't given here. A pair of members is compared in the methods that have both. The methods disagree on it if two put it in opposite orders, each by more than any stated margin, and it's otherwise too close to tell if one is within that margin. Signs are counted likewise. A percentage is null where the mean size is within the margin. Agreement between methods doesn't show that they're right.", "quantities": [{"quantity": "shift from the substrate's own line, of a surface atom that the species has changed, in eV", "methods_and_checks": ["Plane-wave PAW DFT in VASP 6.6.1, as the difference of total energies with and without a core hole, corrected on a surface for the hole's periodic images. Each functional takes the same structure, which r²SCAN+rVV10 in our DFT code relaxed, mostly from a learned potential's proposal. Each element's binding energies are tied to one measured line, so the functionals' agreement on their size shows little, and it's their changes between members that test them. The runs have a frozen core, and on our test molecules r²SCAN's 2p shifts of Al, Si, P and S were on average 6 to 7% larger than all-electron PySCF's, by up to 0.6 eV, and some metals' were off by as large a share or more. A small shift whose initial- and final-state parts nearly cancel can be off by a larger one. A member with unlike atoms of an element gives the sort that its note names. Unless the quantity names an element, that atom can be of another element from one member to the next, as the one that binds comes first. Outside metals each face has its own zero, its vacuum level, so a change of binding energy between faces includes that of their potentials, and spectra wouldn't show it as it stands. Members can differ in their site and coverage, and their own records have the known errors."], "members": [{"member": "bare TiN(100)", "note": "2p3/2 of surface Ti bonded to 5 N, and to N of the species; its own record has a doubt; its sort is unchecked against measurements", "r²SCAN": 0.26, "RPBE": 0.21, "PBEsol": 0.2}, {"member": "bare α-Al₂O₃(0001)", "note": "1s of surface O bonded to 2 Al, and to Si of the species; its own record has a doubt; its sort is unchecked against measurements", "r²SCAN": 1.67, "HSE06": 1.69, "PBEsol": 1.59}], "agreement": {"margin": 0.1, "all methods": {"on_each_member's_sign": {"agree": 2, "disagree": 0}, "on_each_pair's_order": {"agree": 1, "disagree": 0}}, "PBEsol against r²SCAN": {"on_each_member's_sign": {"agree": 2, "disagree": 0}, "on_each_pair's_order": {"agree": 1, "disagree": 0}, "mean_difference": -0.07, "mean_absolute_difference_as_percent_of_the_mean_size": 7.3, "mean_absolute_difference_in_changes_between_members_as_percent_of_their_mean_size": 1.4}}}]}